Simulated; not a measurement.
{"formula": "Cu6IrO8Cl", "space_group": "Fm-3m", "property": "relaxed structure and formation energy", "method": {"name": "r²SCAN+U (U = 3 eV on Cu)", "program": "dft", "known_error": "On oxides, oxysalts and halides of mono- and divalent Cu in our tests, each left out of the fit of its elements' energies, it missed measured formation enthalpies by 0.02 eV per atom on average. Its competing phases and elements may have used any of our builds. Put on one zero, their energies agreed within 0.13 meV per atom in nine of ten, but about one magnetic run in fifty ended in another state."}, "notes": ["A learned potential took the relaxation's first steps, and DFT finished it. No distortion of lower symmetry was looked for, except any that an order of spins or orbitals brings, so the crystal may be unstable against one.", "The values with spin–orbit coupling rest on a further run, with no atom moved and the spins started along c. All the others leave it out.", "The hull is built from a list of measured and predicted phases of these elements, in the same method. Most of those were relaxed by a learned potential and then loosely by DFT, which in a few left the potential's cell as it was.", "The energies of the metals with a U, and of O₂, F₂ and Cl₂, each have a shift that is fitted to measured formation enthalpies.", "The formation energy is relative to Cu's fitted energy, fcc Ir, O₂'s fitted energy and Cl₂'s fitted energy.", "Our list of phases has no other structure of this formula, so none was compared.", "Its gap is called direct or indirect in the zone of the magnetic cell, which is twice as large as the crystal's primitive cell and folds its bands.", "In our tests on ten oxides and oxychlorides of divalent Cu, the gap in r²SCAN with a U missed measured ones by 0.4 eV on average, and was from 1.0 too narrow to 0.4 too wide.", "r²SCAN+U can choose the wrong magnetic order, or give one to a crystal that really has none.", "Where Cu is beyond divalent, the gap and the moments can be false: r²SCAN with a U gave both to LaCuO₃, whose films are paramagnetic metals (Wang et al., arXiv:2504.07369, 2025)."], "caution": "Some of these results are doubtful; see the notes after them.", "structure": {"cell": {"a": 9.062}, "sites": [["Cu", "24d", 0, 0.25, 0.25], ["Ir", "4a", 0, 0, 0], ["O", "32f", 0.1347, 0.1347, 0.1347], ["Cl", "4b", 0.5, 0.5, 0.5]], "relaxed_in": "r²SCAN+U (U = 3 eV on Cu)", "before_relaxation": {"source": "a calculated one, made by putting other elements into a structure from the Materials Project or the Crystallography Open Database and relaxing it with the learned potential PET-OMat", "space_group": "Fm-3m", "cell": {"a": 9.14}, "sites": [["Cu", "24d", 0, 0.25, 0.25], ["Ir", "4a", 0, 0, 0], ["O", "32f", 0.1354, 0.1354, 0.1354], ["Cl", "4b", 0.5, 0.5, 0.5]]}}, "values": {"formation_energy_eV_per_atom": -0.849, "energy_above_hull_meV_per_atom": 0, "band_gap_eV": 1.0, "gap_is_direct": false, "least_direct_gap_eV": 1.14, "density_g_per_cm3": 6.58, "volume_Å3_per_atom": 11.63, "magnetic_order": "antiferromagnetic", "kind_of_order_is_decided_in_this_method": true, "net_moment_μB_per_formula_unit": 0.0, "formation_energy_with_spin_orbit_eV_per_atom": -0.856, "band_gap_with_spin_orbit_eV": 1.01, "dimensions_of_bonding": 3, "is_polar": false, "nearest_neighbours_Å": {"Cu–O": 1.92, "Ir–O": 2.11, "Cu–Cl": 3.2}, "neighbours": {"Cu": "4 O at 1.92 Å, 2 Ir at 3.20 Å, 8 Cu at 3.20 Å and 2 Cl at 3.20 Å", "Ir": "8 O at 2.11 Å [IrO₈ cube]", "O": "3 Cu at 1.92 Å and 1 Ir at 2.11 Å", "Cl": "12 Cu at 3.20 Å"}, "lowest_mixture_of_other_formulas": [{"formula": "CuO", "space_group": "C2/c", "share_of_atoms": 0.625, "formation_energy_eV_per_atom": -0.813, "structure_is_from": "the Materials Project"}, {"formula": "CuIr2O6", "space_group": "P4_2/mnm", "share_of_atoms": 0.281, "formation_energy_eV_per_atom": -0.901, "structure_is_by_analogy": true}, {"formula": "CuCl2", "space_group": "C2/m", "share_of_atoms": 0.094, "formation_energy_eV_per_atom": -0.75, "structure_is_from": "the Materials Project"}], "energy_above_that_mixture_meV_per_atom": -17}, "notes_on_the_results": {"notes": ["Through its 4 O and 2 Cl, Cu shares edges with 8 Cu and 2 Ir, and corners with 14 Cu (Cu–Cl–Cu 90 to 180°). Through its 8 O, Ir shares edges with 12 Cu.", "The relaxed crystal is itself among the listed phases, one from our own calculations.", "In rougher runs, whose k-points may differ, another magnetic order lies only 0.8 meV per Cu above the one that is given, and has a gap in r²SCAN+U that is about 0.5 eV narrower.", "In its magnetic order, a distortion shifts atoms by up to 0.04 Å, which is averaged out in the structure that is given.", "Occupations of the d shells' natural orbitals, out of 1 for each spin, with U = 3 eV on Cu: Cu, majority 1.00, 0.99 × 2, 0.98 × 2 and minority 1.00 × 2, 0.99, 0.98, 0.38.", "The electrons with a U may settle in several states, and this is the lowest that a search found in this cell."]}, "run_times": {"relaxation_and_ground_state": ["r²SCAN+U single point, 13 runs: from 11 s (16 atoms, 5×5×5 k-mesh, light settings) to 85 s (32 atoms, 18 k-points, spin-polarised, light settings) on 4 vCPUs (Intel Xeon), summing to 6.3 min.", "r²SCAN+U single point, 7 runs (spin-polarised, light settings): from 12 s to 42 s (both of those: 32 atoms, 64 k-points) on 16 vCPUs (Intel Xeon), summing to 2.9 min.", "r²SCAN+U search for the lowest filling of the orbitals, 3 runs (spin-polarised, light settings): from 48 s (32 atoms, 8 k-points) to 80 s (16 atoms, 16 k-points) on 4 vCPUs (Intel Xeon), summing to 3.5 min.", "r²SCAN+U relaxation, 9 runs (spin-polarised): from 10 s (16 atoms, 5×5×5 k-mesh, 6 steps) to 91 s (32 atoms, 64 k-points, 6 steps) on 16 vCPUs (Intel Xeon), summing to 6.1 min.", "r²SCAN+U single point with band energies, 4 runs (32 atoms, spin-polarised): from 18 s (3×3×3 k-mesh, bands at 11 k-points) to 87 s (108 k-points, bands at 19 k-points) on 16 vCPUs, summing to 3.5 min.", "r²SCAN+U+SOC single point with band energies (32 atoms, 3×3×3 k-mesh, bands at 11 k-points): 66 s on 16 vCPUs (Intel Xeon).", "Together these used 4.3 vCPU-hours."]}}